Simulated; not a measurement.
{"formula": "Ba4BiAsI2", "space_group": "P2/m", "property": "refractive index and optical absorption", "method": {"name": "r²SCAN+rVV10 by independent particles, moved to HSE06's gap, without excitons, local fields, phonons or spin–orbit coupling", "program": "dft", "known_error": "In our tests on 54 crystals with direct gaps over 1.2 eV, it missed the refractive index measured below the gap by 3% on average, while Abbe numbers were about a quarter too high, and absorption near the edge was often only half the measured."}, "notes": ["If p, d or f levels of Bi and I form a band edge, spin–orbit coupling mixes them, which can brighten a weak or forbidden transition, though not one that parity forbids, and can shrink the spread between polarisations.", "The onsets share the error of HSE06's gap. In our tests on 56 compounds of Tl, Pb or Bi, HSE06 without spin–orbit coupling missed the measured gap by 0.5 eV on average, and was usually too wide.", "The remaining notes are on the crystal's structure and ground state.", "The ground state's two gaps alone don't show whether spin–orbit coupling has inverted the bands.", "Without spin–orbit coupling, the gap in r²SCAN+rVV10 of a compound of Pb, Bi or Po can be far wider than the real one, as it is in PbTe and Bi₂Te₃.", "With spin–orbit coupling a gap in r²SCAN+rVV10 is usually too narrow, unless the bands are inverted, so it needn't be nearer the real one than the gap without."], "caution": "Some of these results are doubtful; see the notes after them.", "structure": {"cell": {"a": 8.599, "b": 4.952, "c": 8.703, "beta": 109.23}, "sites": [["Ba", "2m", 0.2737, 0, 0.7894], ["Ba", "2n", 0.251, 0.5, 0.2159], ["Bi", "1a", 0, 0, 0], ["As", "1e", 0.5, 0.5, 0], ["I", "1f", 0, 0.5, 0.5], ["I", "1g", 0.5, 0, 0.5]], "relaxed_in": "r²SCAN+rVV10", "starting_structure": "a calculated one from the Alexandria database"}, "values": {"refractive_index_at_long_wavelengths": 2.5, "electronic_permittivity": 6.27, "refractive_index_at_589_nm": 2.83, "refractive_index_at_589_nm_by_polarisation": {"along b": 2.79, "along c": 2.83, "perpendicular to the bc plane": 2.88}, "birefringence_at_long_wavelengths": 0.038, "birefringence_at_589_nm": 0.094, "abbe_number": null, "onset_of_direct_absorption_at_1_per_μm_eV": 1.53, "onset_above_band_gap_eV": 0.22, "onset_of_direct_absorption_at_10_per_μm_eV": 2.24, "direct_absorption_at_589_nm_per_μm": 8.7, "efficiency_of_an_ideal_solar_cell_0.5_μm_thick_by_direct_absorption_percent": 28.6}, "ground_state": {"method": "r²SCAN+rVV10", "program": "dft", "energy_above_hull_meV_per_atom": 11, "magnetic_order": "none"}, "notes_on_the_results": {"notes": ["Every transition is moved up by 0.32 eV, which makes the least direct gap 1.31 eV, as in HSE06. That is also its band gap.", "The transition across r²SCAN+rVV10's least direct gap, at Γ, is weak: its Kane energy 2|p|²/m is 0.31 eV, as a mean over polarisations. The first transition at that point whose mean Kane energy is 1 eV or more lies 1.07 eV higher.", "Some polarisation reaches 1 per μm at 1.34 eV, and at 1.65 eV all of them do, a spread of 0.31 eV. The first polarisation lies along b and the last nearly perpendicular to the ab plane, 90° apart.", "Up to 8 eV, the mean ε₂, smoothed by 0.1 eV, has peaks of 6.1 at 4.5 eV and 6.4 at 5.8 eV.", "Light of 589 nm lies above the direct gap, so the index there is the real part of a complex one, which we haven't tested and which can change fast with the wavelength. The mean index doesn't rise from 656 nm to 486, where it is 2.86 and 2.85, so it has no Abbe number.", "Sunlight (AM1.5G) offers 35.6 mA/cm² above the band gap of 1.31 eV, of which a film 500 nm thick on a mirror, with no reflection at its front, absorbs 30.8. With only the radiative loss of a perfect absorber with that gap, a film's efficiency would be 28.6%.", "Spin–orbit coupling, which is left out, narrows the least direct gap by 0.34 eV, and may move the onsets by as much. The absorption at 589 nm could then be much stronger. A solar cell's efficiency could be far from this one."]}, "run_times": {"this_property": ["HSE06 single point with band energies (8 atoms, 48 k-points, bands at 5 k-points): 35 s on 16 vCPUs (Intel Xeon).", "r²SCAN+rVV10 single point with independent-particle optics (8 atoms, 96 k-points, 24-point k-mesh for the optics, 130 bands, k·p interpolation between the k-points): 2.0 min on 4 vCPUs (Intel Xeon).", "r²SCAN+rVV10 single point with independent-particle optics (8 atoms, 96 k-points, 1 k-point for the optics, 36 empty bands): 76 s on 4 vCPUs (Intel Xeon).", "Together these used 23 vCPU-minutes."]}}